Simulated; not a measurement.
{"formula": "Cu2ZnGeS4", "space_group": "I-42m", "property": "core-level binding energy in X-ray photoemission", "of": {"line": "S 2p3/2"}, "method": {"name": "HSE06 without the valence electrons' spin–orbit coupling, with a core electron taken out of one atom in a supercell of 64 atoms, and the valence electrons relaxed (ΔSCF)", "program": "dft", "known_error": "In our tests without moments, this calculation in HSE06 missed 25 measured lines of B to Ti by 0.45 eV on average, mostly on the low side."}, "notes": ["The hole leaves the supercell charged. The DFT code adds 0.24 eV for its periodic images, with the electrons' permittivity of 7.8 to 8.7 that it gives in r²SCAN.", "Counted from the valence band's top, an energy tells as much of that top as of the atom's charge, and a spectrum that is counted from the Fermi level would lie higher.", "The energies are the calculation's own, with no measured line to set their scale. In the supercell, the DFT code's search for a lower state of the electrons was off. Satellites, vibrations and surfaces are left out.", "The remaining notes are on the crystal's structure and ground state.", "r²SCAN puts Cu's and Ag's filled d levels too high, so such a compound's gap is typically 0.6 to 1.1 eV too narrow, and can close."], "values": {"binding_energy_from_the_valence_band_top_eV": 161.55, "counted_from": "the valence band's top"}, "structure": {"cell": {"a": 5.28, "c": 10.627}, "sites": [["Cu", "4d", 0, 0.5, 0.25], ["Zn", "2a", 0, 0, 0], ["Ge", "2b", 0, 0, 0.5], ["S", "8i", 0.2422, 0.2422, 0.3731]], "relaxed_in": "r²SCAN", "starting_structure": "a calculated one from the Materials Project"}, "ground_state": {"method": "r²SCAN", "program": "dft", "energy_above_hull_meV_per_atom": 0, "magnetic_order": "none"}, "notes_on_the_results": {"notes": ["The same calculation in plain r²SCAN gives 164.20 eV. Part of that difference is the core's own, and alike in all of the element's crystals."]}, "run_times": {"this_property": ["HSE06 single point (8 atoms, 72 k-points): 13 s on 16 vCPUs (AMD EPYC).", "r²SCAN DFPT permittivity and Born charges with their ground state (8 atoms, 245 k-points, 245-point k-mesh for the density and further k-points of its own for the field's response): 31 s on 16 vCPUs (AMD EPYC).", "pydefect, image-charge correction: 2 s on 4 vCPUs (AMD EPYC).", "HSE06 ΔSCF core-level binding energy from a ground state and a spin-polarised core-hole run (64 atoms, 9 k-points): 56 min on 32 vCPUs (AMD EPYC).", "r²SCAN single point (8 atoms, 72 k-points): 5 s on 4 vCPUs (AMD EPYC).", "r²SCAN ΔSCF core-level binding energy from a ground state and a spin-polarised core-hole run (64 atoms, 9 k-points): 2.0 min on 16 vCPUs (AMD EPYC).", "Together these used 30 vCPU-hours."]}}